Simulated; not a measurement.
{"formula": "K2Ba3Cu2Sb2S10", "space_group": "C2/m", "property": "orbital make-up of the electronic states", "method": {"name": "r²SCAN+rVV10, with Löwdin's projections of the states", "program": "our DFT code", "known_error": "In our tests on 61 crystals, our DFT code and VASP agreed within 0.05 eV on a centre and 1 point on a share nine times in ten, but another choice of orbitals often changes a share by 10 to 60% of itself, and typically moves a centre by 0.1 eV, or by 0.3 for an early metal's d and 0.7 for a metal's p."}, "notes": ["Our DFT code projects the states on free atoms' orbitals, made orthogonal by Löwdin's method, and our own script averages over energy, so counts and shares are approximate.", "A shell's centre is the mean energy of the middle 80% of its filled states, over all its element's atoms, and its marks are the means around their 10% and 90% points. Its count includes its share of the bonds, so a formally empty shell has one too.", "The shares of the highest filled and the lowest empty state are means over any states that are degenerate with them. Those within 0.3 eV can differ, since a flatter band nearby can outweigh that state.", "The rest of the states lies in shells that aren't named, such as most elements' outer s, or in no orbital, as between the atoms. Most metals' empty p shells aren't projected on, so their neighbours' counts and shares take in part of that weight.", "The empty d shell of Ba is projected on for the shares, and not for the counts.", "The d shell of Ba is wide enough to take in part of the neighbours' states, so its weight in the filled states can be too high.", "These states are calculated without spin–orbit coupling, which would split Ba 5p and Sb 5p.", "The remaining notes are on the crystal's structure and ground state.", "r²SCAN+rVV10 puts Cu's and Ag's filled d levels too high, so such a compound's gap is typically 0.6 to 1.1 eV too narrow, and can close."], "structure": {"cell": {"a": 15.725, "b": 7.275, "c": 9.195, "beta": 115.26}, "sites": [["K", "4i", 0.2901, 0, 0.0646], ["Ba", "2a", 0, 0, 0], ["Ba", "4i", 0.1668, 0, 0.5083], ["Cu", "4h", 0, 0.2943, 0.5], ["Sb", "4i", 0.4319, 0, 0.7851], ["S", "4i", 0.381, 0, 0.4943], ["S", "8j", 0.066, 0.148, 0.7383], ["S", "8j", 0.172, 0.2542, 0.214]], "relaxed_in": "r²SCAN+rVV10", "starting_structure": "a calculated one from the Open Quantum Materials Database"}, "values": {"filled_shells": {"K 3p": {"electrons_per_atom": 6.0, "centre_eV": -14.14, "lower_mark_eV": -14.3, "upper_mark_eV": -14.0}, "Ba 5p": {"electrons_per_atom": 6.0, "centre_eV": -12.72, "lower_mark_eV": -13.4, "upper_mark_eV": -12.0}, "Cu 3d": {"electrons_per_atom": 9.7, "centre_eV": -1.91, "lower_mark_eV": -3.7, "upper_mark_eV": -0.5}, "Sb 5s": {"electrons_per_atom": 1.7, "centre_eV": -9.18, "lower_mark_eV": -14.3, "upper_mark_eV": -2.7}, "Sb 5p": {"electrons_per_atom": 2.7, "centre_eV": null, "lower_mark_eV": null, "upper_mark_eV": -1.7}, "S 3p": {"electrons_per_atom": 4.9, "centre_eV": -2.91, "lower_mark_eV": -5.7, "upper_mark_eV": -0.8}}, "shares_within_0.3_eV_of_the_valence_band_top_percent": {"S 3p": 59, "Cu 3d": 34, "Ba 5d": 2, "Sb 5p": 1, "the rest": 4}, "shares_within_0.3_eV_of_the_conduction_band_bottom_percent": {"S 3p": 57, "Sb 5p": 15, "Cu 3d": 3, "Ba 5d": 2, "Sb 5s": 2, "the rest": 21}, "shares_of_the_highest_filled_state_percent": {"S 3p": 59, "Cu 3d": 35, "Ba 5d": 1, "Sb 5p": 1, "the rest": 4}, "shares_of_the_lowest_empty_state_percent": {"S 3p": 35, "Sb 5p": 31, "Ba 5d": 8, "Cu 3d": 5, "the rest": 21}}, "ground_state": {"method": "r²SCAN+rVV10", "program": "our DFT code", "energy_above_hull_meV_per_atom": 4, "magnetic_order": "none"}, "notes_on_the_results": {"notes": ["Part of Sb 5p lies far down, among the s bands, which pull its lower mark down to −12.7 eV, and can pull its centre too, which comes out at −4.76 eV, so neither is given as a value.", "Energies are from the valence-band top, and states are counted down to −12 eV, or −17 for K 3p, Ba 5p, Sb 5s, Sb 5p and S 3p. A shell may have gaps between its marks, so its centre is a mean and needn't be a level. Weight in a distant band can pull a mark far out, and the centre too.", "The highest energy at which K 3p holds most of the states is −13.90 eV, and the next band begins 0.30 eV above that. The highest energy at which Ba 5p holds most of the states is −12.25 eV, with no empty range between that and the next filled states."]}, "run_times": {"this_property": ["Our DFT code, r²SCAN+rVV10 single point with density of states, 2 runs (19 atoms, 48 k-points, 567-point k-mesh for the density of states): 65 to 68 s each on 16 vCPUs (AMD EPYC).", "Of these, the runs added for the analysis of the shells (methods run: r²SCAN+rVV10) used 18 vCPU-minutes.", "Of these, the runs added for the analysis of the band edges (methods run: r²SCAN+rVV10) used 17 vCPU-minutes.", "A calculation may also rest on runs that weren't added for it."]}}